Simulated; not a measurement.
{"formula": "LaRhGa2Si", "space_group": "Imm2", "property": "plasma frequency and Fermi velocity", "method": {"name": "r²SCAN", "program": "The DFT code and BoltzTraP2 26.3.1", "known_error": "In our tests on 28 metals, its plasma frequencies missed the measured ones by 13% in the median and were mostly too high, most of all in the magnets Fe and FeSn, at 1.7 and 2.6 times the measured."}, "notes": ["BoltzTraP2 interpolated the bands from 980 irreducible k-points. The sums over the Fermi surface are at 300 K, without spin–orbit coupling. The plasma frequency is Drude's, unscreened. All electrons are taken to have one mean free path λ, which isn't calculated. Correlations that make electrons heavier are left out."], "structure": {"cell": {"a": 4.159, "b": 4.175, "c": 10.708}, "sites": [["La", "2a", 0, 0, 0], ["Rh", "2b", 0, 0.5, 0.2625], ["Ga", "2a", 0, 0, 0.6186], ["Ga", "2b", 0, 0.5, 0.7507], ["Si", "2a", 0, 0, 0.3805]], "relaxed_in": "r²SCAN", "starting_structure": "a calculated one from the Alexandria database"}, "values": {"plasma_frequency_eV": 3.81, "rms_fermi_velocity_1e5_m_per_s": 4.99, "resistivity_times_mean_free_path_1e-16_ohm_m2": 17.9, "lowest_plasma_frequency_eV": 3.69, "highest_plasma_frequency_eV": 4.0, "resistivity_times_mean_free_path_along_best_axis_1e-16_ohm_m2": 16.5, "resistivity_times_mean_free_path_along_worst_axis_1e-16_ohm_m2": 19.8}, "ground_state": {"method": "r²SCAN", "program": "dft", "energy_above_hull_meV_per_atom": 98, "magnetic_order": "none"}, "notes_on_the_results": {"notes": ["The plasma frequency is 4.00 eV along a, 3.73 along b and 3.69 along c, with a root mean square of 3.81. On their own k-mesh, these sums have 0.42 states per eV and atom at the Fermi level.", "The resistivity times λ is 16.5 × 10⁻¹⁶ Ω m² along a, 17.7 along c and 19.8 along b, with a harmonic mean of 17.9."]}, "run_times": {"this_property": ["r²SCAN single point with band energies, 4 runs (5 atoms, 480 k-points): from 23 s (bands at 152 k-points) to 50 s (bands at 320 k-points) on 4 vCPUs (Intel Xeon), summing to 2.3 min.", "r²SCAN single point with band energies (5 atoms, 480 k-points, bands at 980 k-points): 28 s on 16 vCPUs (Intel Xeon).", "BoltzTraP2, band interpolation and Boltzmann transport, 3 runs (5 atoms, 3 bands): from 4 s (152 irreducible k-points) to 7 s (980 irreducible k-points) on 4 vCPUs (Intel Xeon), summing to 15 s.", "Together these used 18 vCPU-minutes."]}}